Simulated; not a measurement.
{"formula": "Mg3Bi2", "space_group": "P-3m1", "property": "the elastic constants, and the bulk, shear and Young's moduli", "method": {"name": "small strains, starting from the crystal as relaxed in revTPSS", "program": "VASP 6.6.1", "run_in": "revTPSS", "as_run": ["VASP strained the relaxed crystal, in revTPSS."], "in_general": "The cell is strained slightly along each independent direction, its atoms are relaxed, and the elastic constants are read from the stresses, in the ground state's own method and magnetic order. The moduli are Hill's means for a dense polycrystal at 0 K. They say how a perfect crystal gives at first, and nothing of when it yields or breaks. Our DFT code, VASP or ABINIT gives the forces and stresses, and our own scripts fit the constants to them. Outside our DFT code they also relax the atoms, and they correct VASP's stress for its cutoff."}, "notes": ["VASP strained the relaxed crystal, in revTPSS."], "values": {"bulk_modulus_in_GPa": 40, "shear_modulus_in_GPa": 17, "Young's_modulus_in_GPa": 44}, "structure": {"cell": {"a": 4.674, "c": 7.346}, "sites": [["Mg", "1a", 0, 0, 0], ["Mg", "2d", "1/3", "2/3", 0.3716], ["Bi", "2d", "1/3", "2/3", 0.7815]], "relaxed_in": "revTPSS", "starting_structure": "a calculated one from the Materials Project"}, "notes_on_the_results": {"notes": ["Elastic constants in GPa (atoms relaxed under strains of about 2%, x along a and y in the plane of a and b): C₁₁ = 63.7, C₁₂ = 34.7, C₁₃ = 23.1, C₃₃ = 71.6, C₄₄ = 16.5, C₁₄ = −3.1.", "A polycrystal, by Hill's mean: bulk modulus 40.1 GPa, shear modulus 16.8 GPa, Young's modulus 44.1 GPa, Poisson's ratio 0.32."]}, "run_times": {"this_calculation": ["The learned potential PET-OMat, finite-difference Hessian to precondition DFT's relaxation, 4 runs (5 atoms): 7 to 9 s each on 4 vCPUs (Intel Xeon), summing to 32 s.", "VASP, revTPSS relaxation in a fixed cell for the elastic constants, 4 runs (5 atoms, 2,025 k-points): from 5.3 min (2 steps) to 13 min (3 steps) on 32 vCPUs (AMD EPYC), summing to 36 min.", "Together these used 19 vCPU-hours."]}}